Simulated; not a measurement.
{"material": "A free film of monoclinic (P2₁/c) HfO2 with (001) faces, 6 layers of cations thick, at its crystal's own lattice, with 2 × (O replaced by 2 F) on each face of the cell", "series": ["A free film of monoclinic (P2₁/c) HfO2 with (001) faces, 6 layers of cations thick, at its crystal's own lattice, with both faces ended alike. What changes is the ending.", "A free film of monoclinic (P2₁/c) HfO2 with (001) faces, 6 layers of cations thick, at its crystal's own lattice, with n × (O replaced by 2 F) on each face of the cell. What changes is the number n.", "A free film of a compound in the phase monoclinic (P2₁/c) with (001) faces, 6 layers of cations thick, at its crystal's own lattice, with 2 × (O replaced by 2 F) on each face of the cell. What changes is the compound.", "A free film of monoclinic (P2₁/c) HfO2 with (001) faces, at its crystal's own lattice, with 2 × (O replaced by 2 F) on each face of the cell. What changes is the thickness.", "A free film of HfO2 with faces that come from the fluorite cube's {100}, 6 layers of cations thick, at its crystal's own lattice, with 2 × (O replaced by 2 F) on each face of the cell. What changes is the phase and its face."], "method": "Plane-wave PAW DFT in VASP 6.6.1, with static nuclei and a 600 eV cutoff, on a neutral periodic film of Hf12O20F8 with 14 Å of vacuum and a dipole correction. It was cut from the crystal's r²SCAN+rVV10 structure (indexed on a cell of 5.087, 5.183 and 5.249 Å at 90.0°, 99.3° and 90.0°), with a face of 5.087 × 5.183 Å at 90.0°. Energies are on a 2×2 k-mesh that is shifted off Γ. Levels are on a 2×2 one with Γ, which can miss a band's edge, and so are HSE06's energies, as differences from r²SCAN+rVV10's. One-shot HSE06 is HSE06's energy and levels on r²SCAN+rVV10's orbitals, without self-consistency. There is no vibrational energy, substrate or electrode. The learned potential PET-MAD, with an electrostatic term of ours, relaxed 519 arrangements of a face on 1 cut of the crystal, with the inside held, and then 12 whole films. It also relaxed 5 starts made from the forms that like films take at another thickness or strain, in a smaller cell or in a like compound. With steps from PET-MAD, r²SCAN+rVV10 relaxed 1 structure. No larger cell was searched, and no other phase unless this film or a like one fell into it. Every atom was free, with no symmetry. The other functionals' values are single points on that structure and on its crystal's. By our own marks, a film keeps its phase if at most a twentieth of its middle layers' bonds break, as few are new, and as vectors they lie within 0.42 Å of the crystal's on average. A bond that moves by over 1.2 Å counts as broken.", "known_errors": ["We have no measured energy for this sort of ending.", "The crystals' ionisation energies in HSE06, one-shot or self-consistent, against 9 from photoemission on oxides and GaN: 7% off on average (our mark is 10%), and 3 are too large in size; the changes between them are 71% off (mark 50%), and 24 of 27 go the right way. This missed our marks.", "A search with twice the effort, from another seed, found a lower form, by over 0.02 J/m², in 3 of 34 films with an ending or moved ions that keep their phase. The largest gain was 0.09 J/m², or 8% of their mean surface energy.", "The records give the forms so found, but a film with no such start may have missed as much.", "In PBEsol, Quantum ESPRESSO's energies for each area differ from VASP's by 1.1% on average, in 82 of our bare films.", "On average over the 348 of our bare HfO2 films that had both, one-shot HSE06 differs from self-consistent HSE06 by 0.3% in the energy for each area, +0.05 eV (+0.6%) in the ionisation energy and +0.13 eV (+2.5%) in the gap.", "Another code, our DFT code, with its own PAW files, puts the polar, antipolar and tetragonal crystals' r²SCAN+rVV10 energies over the monoclinic's within 2.1 meV per cation of VASP's, and within 3.5%."], "thickness_at_the_crystal's_density_nm": 1.55, "r²SCAN+rVV10_phase": "Of the 42 bonds that its middle has as cut, it has broken 0, and it has made 0 new. As vectors they lie 0.01 Å from the crystal's. The coordination there is 6.8. So it keeps its phase.", "energies": {"about": "The film's energy over that of its crystal and the gases, for the area of its two faces, so it's their mean. The cell takes up 8 HF and gives off 4 H2O, as free molecules at 0 K.", "surface_energy_J_per_m2": {"r²SCAN+rVV10": -0.94, "r²SCAN": -1.092, "PBEsol": -0.896, "LDA": -1.016, "one-shot HSE06": -0.96, "HSE06": -0.963}, "the_compound's_usual_phase": "monoclinic (P2₁/c)", "the_film's_energy_over_that_phase's_crystal_and_the_gases_meV_per_cation": {"r²SCAN+rVV10": -257.8, "r²SCAN": -299.6, "PBEsol": -245.6, "LDA": -278.6, "one-shot HSE06": -263.1, "HSE06": -264.2}, "coverage": "7.59 × (O replaced by 2 F) per nm²", "energy_of_the_change_from_the_bare_film_eV": {"for": "each (O replaced by 2 F)", "r²SCAN+rVV10": -2.446, "r²SCAN": -2.353, "PBEsol": -2.135, "LDA": -2.471, "one-shot HSE06": -2.119, "HSE06": -2.119, "methods_agree_on_the_sign": "yes"}}, "r²SCAN+rVV10_stress": {"about": "The film's stress beyond its crystal's, as the mean of its two faces. It's positive where a face would shrink, and x is along the cell's first axis.", "surface_stress_N_per_m": {"xx": -0.78, "yy": -0.21, "xy": -1.39}}, "levels_eV": {"the_top's_vacuum_over_the_bottom's": {"r²SCAN+rVV10": 0.0, "r²SCAN": 0.0, "PBEsol": 0.0, "LDA": 0.0, "HSE06": 0.0}, "about_the_edges": "Against the vacuum beside each face. The film's own edges are its last filled and first empty levels, wherever in the film they lie. The crystal's edges are those of the bulk, placed by the mean potential at the middle layers' cations, so they leave out surface states and confinement.", "the_film's_own_edges": {"r²SCAN+rVV10": {"top": {"ionisation_energy": 9.59, "electron_affinity": 4.9}, "bottom": {"ionisation_energy": 9.59, "electron_affinity": 4.9}, "gap": 4.69}, "one-shot HSE06": {"top": {"ionisation_energy": 10.33, "electron_affinity": 4.42}, "bottom": {"ionisation_energy": 10.33, "electron_affinity": 4.43}, "gap": 5.9}, "HSE06": {"top": {"ionisation_energy": 10.44, "electron_affinity": 4.63}, "bottom": {"ionisation_energy": 10.45, "electron_affinity": 4.64}, "gap": 5.81}}, "the_crystal's_edges": {"r²SCAN+rVV10": {"top": {"ionisation_energy": 9.49, "electron_affinity": 4.94}, "bottom": {"ionisation_energy": 9.49, "electron_affinity": 4.94}, "gap": 4.55}, "one-shot HSE06": {"top": {"ionisation_energy": 10.23, "electron_affinity": 4.47}, "bottom": {"ionisation_energy": 10.23, "electron_affinity": 4.47}, "gap": 5.76}, "HSE06": {"top": {"ionisation_energy": 10.34, "electron_affinity": 4.68}, "bottom": {"ionisation_energy": 10.34, "electron_affinity": 4.69}, "gap": 5.66}}, "change_in_the_crystal's_ionisation_energy_from_the_bare_film_as_the_faces'_mean": {"r²SCAN+rVV10": 1.71, "one-shot HSE06": 1.71, "HSE06": 1.84, "methods_agree_on_the_sign": "yes"}}, "r²SCAN+rVV10_structure": {"about": "Coordinations are Hoppe's effective ones, with their weighted bond lengths. An anion's charge is Bader's, with its hydrogens'. A face's anions are those down to 1.2 Å under its outer layer of cations.", "space_group_within_0.05_A": "P-1", "its_cut_leaves_two_like_faces": true, "the_crystal": {"coordination": 6.8, "bond_A": 2.125, "bader_charge_e": 2.65, "anions": ["4 O on 3 cations at 2.08 Å, -1.30 e", "4 O on 4 cations at 2.19 Å, -1.35 e"]}, "layers_of_cations_from_the_top": {"coordination": [6.5, 6.8, 6.8, 6.8, 6.8, 6.5], "bond_A": [2.074, 2.128, 2.126, 2.126, 2.128, 2.074], "bader_charge_e": [2.74, 2.65, 2.65, 2.65, 2.65, 2.74]}, "spacings_between_them_A": [2.628, 2.591, 2.591, 2.59, 2.628], "their_changes_from_the_crystal's_percent": [1.5, 0.0, 0.0, 0.0, 1.5], "each_face's_anions_and_any_foreign_ones_inside": {"top": ["1 F on 1 cation at 1.89 Å, -0.65 e", "3 F on 2 cations at 2.08 Å, -0.73 e", "1 O on 3 cations at 2.08 Å, -1.30 e"], "bottom": ["1 F on 1 cation at 1.89 Å, -0.65 e", "3 F on 2 cations at 2.08 Å, -0.73 e", "1 O on 3 cations at 2.08 Å, -1.30 e"]}, "cell_A": [[5.087, 0.0, 0.0], [0.0, 5.183, 0.0], [0.0, 0.0, 31.1]], "fractional_positions": {"F": "0.7068 0.8791 0.7753; 0.3752 0.2703 0.7462; 0.2556 0.7525 0.7425; 0.9207 0.1643 0.7171; 0.2425 0.8363 0.2832; 0.9079 0.2473 0.2575; 0.7890 0.7294 0.2538; 0.4567 0.1191 0.2247", "Hf": "0.5804 0.9505 0.7195; 0.1584 0.4660 0.6995; 0.6701 0.5411 0.6321; 0.2420 0.0411 0.6178; 0.7566 0.9586 0.5488; 0.3245 0.4585 0.5346; 0.8394 0.5408 0.4654; 0.4073 0.0407 0.4512; 0.9218 0.9582 0.3822; 0.4937 0.4582 0.3679; 0.0055 0.5333 0.3006; 0.5835 0.0489 0.2805", "O": "0.8092 0.6603 0.6942; 0.4628 0.2358 0.6688; 0.3590 0.7532 0.6638; 0.0155 0.3443 0.6391; 0.8959 0.8427 0.6106; 0.5491 0.2599 0.5860; 0.4472 0.7417 0.5805; 0.1002 0.1577 0.5561; 0.9803 0.6575 0.5272; 0.6326 0.2408 0.5029; 0.5313 0.7586 0.4971; 0.1836 0.3418 0.4728; 0.0635 0.8418 0.4439; 0.7167 0.2576 0.4195; 0.6148 0.7393 0.4140; 0.2681 0.1563 0.3893; 0.1480 0.6545 0.3610; 0.8049 0.2461 0.3362; 0.7010 0.7637 0.3312; 0.3550 0.3398 0.3057"}}, "run_times": ["a crystal's r²SCAN+rVV10 relaxation in VASP, with steps from PET-MAD (12 atoms): 473 s on 16 vCPUs (AMD EPYC).", "a search of the faces with the learned potential PET-MAD, 5 runs (36 to 40 atoms): 100 to 230 s each on 16 vCPUs (AMD EPYC, Intel Xeon).", "a film's r²SCAN+rVV10 relaxation in VASP, with steps from PET-MAD, 2 runs (36 to 40 atoms): 607 to 1,364 s each on 16 vCPUs (AMD EPYC).", "relaxations with the learned potential PET-MAD, 3 runs (36 to 40 atoms): 30 to 35 s each on 8 vCPUs (AMD EPYC, Intel Xeon).", "a film's single points in VASP, in r²SCAN+rVV10, r²SCAN, PBEsol and the LDA, with Bader's charges by critic2, 2 runs (36 to 40 atoms): 559 to 1,426 s each on 16 vCPUs (AMD EPYC, Intel Xeon).", "a film's one-shot HSE06 single point in VASP, after one in r²SCAN+rVV10, 2 runs (36 to 40 atoms): 265 to 395 s each on 16 vCPUs (AMD EPYC).", "a film's HSE06 single point in VASP, after one in r²SCAN+rVV10, 2 runs (36 to 40 atoms): 1,629 to 2,171 s each on 32 vCPUs (Intel Xeon).", "a crystal's single points in VASP, in r²SCAN+rVV10, r²SCAN, PBEsol and the LDA, with Bader's charges by critic2 (12 atoms): 188 s on 8 vCPUs (AMD EPYC).", "a crystal's one-shot HSE06 single point in VASP, after one in r²SCAN+rVV10, 2 runs (12 atoms): 135 to 137 s each on 8 vCPUs (AMD EPYC).", "a crystal's HSE06 single point in VASP, after one in r²SCAN+rVV10 (12 atoms): 495 s on 16 vCPUs (AMD EPYC).", "a crystal's single points in VASP, in r²SCAN+rVV10, r²SCAN, PBEsol and the LDA, with Bader's charges by critic2 (12 atoms): 176 s on 16 vCPUs (AMD EPYC).", "a crystal's HSE06 single point in VASP, after one in r²SCAN+rVV10 (12 atoms): 583 s on 32 vCPUs (AMD EPYC).", "a film's r²SCAN+rVV10 single point in VASP, as a triplet (36 atoms): 934 s on 16 vCPUs (AMD EPYC).", "a molecule's r²SCAN+rVV10 relaxation in VASP, and its single points in the other functionals, 2 runs (2 to 3 atoms): 457 to 496 s each on 16 vCPUs (AMD EPYC)."]}